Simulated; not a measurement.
{"formula": "CrBr2·2H2O", "space_group": "C2/m", "property": "Bader charges", "method": {"name": "r²SCAN+U+rVV10 (U = 1 eV on Cr), with Bader's analysis of the density", "program": "our DFT code", "known_error": "In our tests on over 100 crystals, our DFT code's and VASP's mean charges of an element differed by 0.01 e in the median, and by about 0.3 e at most, in perchlorates, where our DFT code's match a calculation with all the electrons."}, "notes": ["A Bader charge is not an oxidation state: in a salt it's usually smaller, and in an alloy it also counts how the atoms share the space.", "Our own script averages the atoms' charges, and gives any maximum of the density on a bond between two like atoms of a non-metal or metalloid to those atoms.", "The remaining notes are on the crystal's structure and ground state.", "In our tests on oxides, the gap in r²SCAN with a U missed measured ones by 0.5 eV on average, and was about as often too wide as too narrow.", "r²SCAN+U+rVV10 can choose the wrong magnetic order, or give one to a crystal that really has none."], "values": {"mean_charges_e": {"Cr": 1.43, "O": -1.27, "H": 0.62, "Br": -0.7}, "mean_basin_volumes_Å3": {"Cr": 11.5, "O": 17.5, "H": 2.1, "Br": 35.3}}, "structure": {"cell": {"a": 7.602, "b": 8.499, "c": 3.909, "beta": 95.6}, "sites": [["Cr", "2a", 0, 0, 0], ["O", "4g", 0, 0.2376, 0], ["H", "8j", 0.0792, 0.3051, 0.1471], ["Br", "4i", 0.2511, 0, 0.5741]], "relaxed_in": "r²SCAN+U+rVV10 (U = 1 eV on Cr)", "starting_structure": "a calculated one from the Open Quantum Materials Database"}, "ground_state": {"method": "r²SCAN+U+rVV10", "program": "our DFT code", "energy_above_hull_meV_per_atom": 9, "magnetic_order": "ferromagnetic"}, "run_times": {"this_property": ["Our DFT code, r²SCAN+U+rVV10 single point with Bader charges (9 atoms, 384 k-points, spin-polarised): 16 s on 16 vCPUs (AMD EPYC)."]}}